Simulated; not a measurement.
{"formula": "Y3ScTe4", "space_group": "Cmmm", "property": "relaxed structure and formation energy", "method": {"name": "r²SCAN+rVV10", "program": "dft", "known_error": "On compounds with a large volume per atom in our tests, it missed measured formation enthalpies by 0.06 eV per atom and volumes by 1.7% on average. Its competing phases and elements may have used any of our builds. Put on one zero, their energies agreed within 0.13 meV per atom in nine of ten, but about one magnetic run in fifty ended in another state."}, "notes": ["A learned potential took the relaxation's first steps, and DFT finished it. No distortion of lower symmetry was looked for, except any that an order of spins or orbitals brings, so the crystal may be unstable against one.", "The values with spin–orbit coupling rest on a further run, with no atom moved. All the others leave it out.", "The hull is built from a list of measured and predicted phases of these elements, in the same method. Most of those were relaxed by a learned potential and then loosely by DFT, which in a few left the potential's cell as it was.", "In our tests the cohesive energies of 22 transition metals missed by 0.4 eV per atom on average, and a compound carries its elements' errors in proportion.", "The states at the Fermi level are averaged over about 0.1 eV.", "A label such as Y1 counts that element's sites, in the structure's order.", "The formation energy is relative to hcp Y (ferromagnetic in r²SCAN+rVV10, unlike the real metal; the moments lower that metal by about 40 meV per Y atom), hcp Sc (ferromagnetic in r²SCAN+rVV10, unlike the real metal; the moments lower that metal by about 40 meV per Sc atom) and trigonal Te.", "Our list of phases has no other structure of this formula, so none was compared."], "caution": "Some of these results are doubtful; see the notes after them.", "values": {"formation_energy_eV_per_atom": -1.47, "energy_above_hull_meV_per_atom": 54, "cohesive_energy_eV_per_atom": 4.88, "band_gap_eV": 0.0, "states_at_fermi_level_per_eV_per_atom": 0.66, "unenhanced_sommerfeld_coefficient_mJ_per_K2_per_mol_of_atoms": 1.55, "density_g_per_cm3": 6.09, "volume_Å3_per_atom": 28.03, "magnetic_order": "none", "list_of_orders": [{"order": "parallel spins (0.3 μB on Sc)", "energy_meV_per_magnetic_atom": -14.8}, {"order": "spins opposed in all of the Sc–Sc pairs at 4.30 Å (0.2 μB on Sc)", "energy_meV_per_magnetic_atom": -6.5}, {"order": "no moments", "energy_meV_per_magnetic_atom": 0}], "formation_energy_with_spin_orbit_eV_per_atom": -1.461, "band_gap_with_spin_orbit_eV": 0.0, "states_at_fermi_level_with_spin_orbit_per_eV_per_atom": 0.66, "dimensions_of_bonding": 3, "is_polar": false, "nearest_neighbours_Å": {"Sc–Te": 2.98, "Y–Te": 3.04}, "neighbours": {"Y1": "6 Te at 3.10 Å [YTe₆ octahedron]", "Y2": "6 Te at 3.04 Å [YTe₆ octahedron]", "Sc": "6 Te at 2.98 Å [ScTe₆ octahedron]", "Te1": "2 Sc at 2.98 Å and 4 Y (2 at 3.04 and 2 at 3.10 Å)", "Te2": "1 Sc at 2.98 Å and 5 Y (4 at 3.04 and 1 at 3.10 Å)"}, "lowest_mixture_of_other_formulas": [{"formula": "YTe", "space_group": "P6_3/mmc", "share_of_atoms": 0.75, "formation_energy_eV_per_atom": -1.578, "structure_is_by_analogy": true}, {"formula": "ScTe", "space_group": "P6_3/mmc", "share_of_atoms": 0.25, "formation_energy_eV_per_atom": -1.363, "structure_is_from": "the Materials Project"}], "energy_above_that_mixture_meV_per_atom": 54}, "structure": {"cell": {"a": 8.595, "b": 12.153, "c": 4.293}, "sites": [["Y", "2a", 0, 0, 0], ["Y", "4f", 0.25, 0.25, 0.5], ["Sc", "2b", 0.5, 0, 0], ["Te", "4h", 0.2597, 0, 0.5], ["Te", "4i", 0, 0.255, 0]], "relaxed_in": "r²SCAN+rVV10", "before_relaxation": {"source": "a calculated one from the Alexandria database", "space_group": "Cmmm", "cell": {"a": 8.707, "b": 12.22, "c": 4.287}, "sites": [["Y", "2a", 0, 0, 0], ["Y", "4f", 0.25, 0.25, 0.5], ["Sc", "2b", 0.5, 0, 0], ["Te", "4h", 0.2601, 0, 0.5], ["Te", "4i", 0, 0.2552, 0]]}}, "notes_on_the_results": {"notes": ["Through its 6 Te, Y1 shares edges with 10 Y and 2 Sc, and corners with 6 Sc. Through its 6 Te, Y2 shares edges with 8 Y and 4 Sc, and corners with 6 Y (Y–Te–Y 177 to 178°). Through its 6 Te, Sc shares edges with 10 Y and 2 Sc, and corners with 6 Y.", "The YTe in the mixture lies 35 meV per atom below a measured form, which is in space group Fm-3m (COD 9008769).", "This is the lowest state found from eight collinear starts. The list's distances and energies, per Sc, are from rougher runs with fewer k-points, on the structure relaxed from parallel spins. With the two compared states relaxed and with the full k-points, the lowest of them loses its moments."]}, "run_times": {"relaxation_and_ground_state": ["The learned potential PET-MAD, first guess at the structure, which DFT may not use (8 atoms): 10 s on 4 vCPUs (AMD EPYC).", "r²SCAN+rVV10 single point, 6 runs (8 atoms): from 10 s (128 k-points, light settings) to 19 s (128 k-points, spin-polarised, light settings) on 4 vCPUs (AMD EPYC), summing to 98 s.", "r²SCAN+rVV10 single point, 9 runs (spin-polarised): from 16 s (16 atoms, 64 k-points, light settings) to 33 s (16 atoms, 192 k-points) on 16 vCPUs (AMD EPYC), summing to 3.3 min.", "r²SCAN+rVV10 relaxation, 3 runs (4 steps): from 9 s (8 atoms, 180 k-points) to 22 s (16 atoms, 192 k-points) on 16 vCPUs (AMD EPYC), summing to 44 s.", "r²SCAN+rVV10 single point, 2 runs (8 atoms, 384 k-points, spin-polarised): 2.0 to 2.3 min each on 16 vCPUs (AMD EPYC).", "r²SCAN+rVV10 relaxation (8 atoms, 384 k-points, 4 steps): 2.1 min on 16 vCPUs (AMD EPYC).", "r²SCAN+rVV10 single point with band energies (8 atoms, 224 k-points, bands at 168 k-points): 10 s on 16 vCPUs (AMD EPYC).", "r²SCAN+rVV10 single point with density of states (8 atoms, 105 k-points, 840-point k-mesh for the density of states): 10 s on 16 vCPUs (AMD EPYC).", "r²SCAN+rVV10+SOC single point with density of states (8 atoms, 105 k-points, 840-point k-mesh for the density of states): 30 s on 16 vCPUs (AMD EPYC).", "Together these used 3.1 vCPU-hours."]}}